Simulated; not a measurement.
{"formula": "Ir2NiGa", "space_group": "P4/mmm", "property": "magnetic ground state among collinear orders", "method": {"name": "r²SCAN", "program": "dft", "known_error": "On metals of V to Ni other than oxides and halides in our tests, it told rightly whether a magnet has a net moment or is an antiferromagnet in 82 of 96, made strong magnets' net moments 14% too large on average, and gave moments to 13 of 22 that have no magnetic order. Its competing phases and elements may have used any of our builds. Put on one zero, their energies agreed within 0.13 meV per atom in nine of ten, but about one magnetic run in fifty ended in another state."}, "notes": ["The moments are spins alone, and a site's is that within a sphere whose radius is about 0.4 of its atom's shortest bond.", "The values with spin–orbit coupling rest on a further run, with no atom moved and the spins started along c. All the others leave it out.", "Plain r²SCAN's moments in the antiferromagnetic metals that we tested were about right where the measured ones are large, but 1 to 2 μB too high where those are about 2 μB or less. Plain r²SCAN also gives moments, small or large, to many metals that have no magnetic order."], "caution": "Some of these results are doubtful; see the notes after them.", "values": {"magnetic_order": "antiferromagnetic", "kind_of_order_is_decided_in_this_method": true, "net_moment_μB_per_formula_unit": 0.0, "site_moments_μB": {"Ni": [0.9, -0.9]}, "with_spin_orbit": {"sizes_of_spin_moments_μB": {"Ni": 0.88}}, "without_it_on_the_same_k_points": {"sizes_of_spin_moments_μB": {"Ni": 0.92}}, "list_of_orders": [{"order": "the ground state's order (spins opposed in none of the Ni–Ni pairs at 2.96 Å and all at 4.20 Å)", "energy_meV_per_magnetic_atom": -58}, {"order": "spins opposed in all of the Ni–Ni pairs at 2.96 Å and none at 4.20 Å", "energy_meV_per_magnetic_atom": -55}, {"order": "spins opposed in all of the Ni–Ni pairs at 2.96 Å and half at 4.20 Å", "energy_meV_per_magnetic_atom": -28}, {"order": "spins opposed in none of the Ni–Ni pairs at 2.96 Å and half at 4.20 Å", "energy_meV_per_magnetic_atom": -21}, {"order": "no moments", "energy_meV_per_magnetic_atom": 0}]}, "structure": {"cell": {"a": 4.2, "c": 2.974}, "sites": [["Ir", "2e", 0, 0.5, 0.5], ["Ni", "1a", 0, 0, 0], ["Ga", "1c", 0.5, 0.5, 0]], "relaxed_in": "r²SCAN", "starting_structure": "a calculated one from the Alexandria database"}, "ground_state": {"method": "r²SCAN", "program": "dft", "energy_above_hull_meV_per_atom": 18}, "notes_on_the_results": {"notes": ["By their coarse meshes of k-points, the list's energies can be several meV off.", "Spins are parallel out to 2.97 Å, and opposed in all of the Ni–Ni pairs at 4.20 Å and in all at 5.15 Å. The spins form alternating (110) layers, 3.0 Å apart. Only some starts reach its moments, and DFT often gives such a metal moments that the real one lacks, so this one's may not be real.", "This is the lowest state found from ten collinear starts. The list's distances and energies, per Ni, are from rougher runs with fewer k-points, on the structure relaxed from parallel spins. With the two compared states relaxed and with the full k-points, this state lies 56 meV per Ni below the state without moments. The list leaves out further states, from −6.3 up."]}}